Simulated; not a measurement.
{"defect": "a dangling bond on O, backed by one Si", "passivant": "F in place of the O", "place": "5.5 Å into the amorphous SiO₂ from interface 1, strained Si₀.₅Ge₀.₅(001) under SiO₂", "stack": "SiO₂ on strained Si₀.₅Ge₀.₅(001)", "series": ["one dangling bond's passivants (at H115, a dangling bond on O, backed by one Si) in a stack of SiO₂ on strained Si₀.₅Ge₀.₅(001), by the passivant", "F in place of the X (X is the site's own atom), at the dangling bond that H115 leaves in a stack of SiO₂ on Si(001) (model 3), and in stacks of the same bonding, by the channel's share of Ge"], "model": "The clean cell has 208 atoms and is 10.9 × 10.9 Å in the plane. It repeats 18 Å of Si₀.₅Ge₀.₅ and 12 Å of amorphous SiO₂, with no vacuum. In the plane the Si₀.₅Ge₀.₅ has r²SCAN's lattice constant of Si (a = 5.444 Å). The alloy is ordered, but its atoms that bond to the film's anions are all Si, and so are those that bear H. Its band edges are those of a 16-atom cell, which in r²SCAN lay within 0.06 eV (about 10% of the gap) of the mean of six random 64-atom ones. The film is one small, fully bonded network of about 2.2 g/cm³, which stands in for the glass. The channel's atoms with one, two and three bonds to O number 2, 5 and 2 at interface 1, and 2, 5 and 0 at interface 2. The cell has the bonds of a model of SiO₂ on Si(001). That is one of 48 networks that were annealed by switching bonds under a model of springs, with six H atoms on chosen sorts of site. The learned potential PET-MAD relaxed the lowest, and r²SCAN chose among eight for a low energy, a clean gap, a small field in the channel and a usual density. The cell was aged until 47 anneals and pushes with PET-MAD proposed nothing that r²SCAN put 0.01 eV lower. r²SCAN then relaxed its atoms and its period. A real interface has many local structures, and this is only one. The disorder of so small a cell leaves a built-in field of about 0.5 V/nm in the film, in HSE06, which shifts its levels with depth.", "method": "Plane-wave PAW DFT in our DFT code, with waves that fade out about a cutoff of 510 eV and end at 561, the one k-point (¼, ¼, ¼) and 0.01 eV of Gaussian smearing. The meta-GGA r²SCAN and the screened hybrid HSE06 each relaxed all the atoms, at a fixed lattice. The learned potential PET-MAD, which knows no charge, relaxed 11 starts of the bare defect and 13 with the passivant, and proposed their forms. Rough neutral single points, and then the relaxed states' orbitals, suggested which charges could be stable with the Fermi level between about -1.6 and 2.5 eV on HSE06's scale below. No charge past ±4 was tried, nor past ±2 in a cell that differs from the clean one only by an O atom or an added H. r²SCAN relaxed the likeliest forms, and any that were built by rule, with the charge +1, 0 or −1 when bare and 0 with the passivant. For the bare neutral, HSE06 also had three starts with the O pushed 0.45 Å aside. HSE06 relaxed the lowest of them, and further starts. Each charge's lowest state was then solved again with a free spin and a search for lower electronic states. A charge counts only if it stays at the defect, and its periodic images are removed by this study's own solution of Komsa and Pasquarello's model for layered dielectrics. The single points are only of the charges that HSE06 holds. So small a cell can't show a shallow level. A layer's band edges are calculated apart, in the same functional on a k-mesh, and lined up by the potential at its inner atoms. They are the bulk material's, and lack a thin layer's confinement, though a monolayer's are those of the lone sheet. A crystal's have r²SCAN's shift from spin–orbit coupling, which nothing else has, and a glass's lie in the tails of its bands. No energy has vibrations or temperature.", "known_errors": "Against 10 measured activation energies of H₂'s reaction with dangling bonds and of the H's loss, with zero-point terms, HSE06 was 0.35 eV off on average (16% of their size). That missed our marks, but beat predicting no change between like cases. The others' mean misses were: HISS 0.36 eV (17%), r²SCAN 0.39 eV (18%). At the Si and Ge of a channel, its barriers counted from H₂ in the gas were on average 0.33 eV too low (21%), and its energies to free an H atom 0.48 eV too high (18%). Some of the measured barriers count from H₂ dissolved in the oxide, which could move that first error by 0.1 eV (6%) either way. Those are all in Si, SiGe, SiC or SiO₂, and no other material's, passivant's or step's energy was checked. r²SCAN's anharmonic X–H stretches were on average 2.6% from 12 measured ones, some of them on free surfaces. That failed our check, as it did no better between like cases than predicting no change. Against 10 measured levels of dangling bonds at Si and SiC under SiO₂, HSE06 was 0.58 eV off on average (28% of the gap). That failed our check, as it did no better between like cases than predicting no change. On Si its +1/0 levels were on average 0.31 eV too low (28%), and its 0/−1 levels 0.13 eV too high (12%). On SiC those of a C adatom over a second-layer C, which may not be the measured centre, were 2.01 eV too high (62%). Against 46 measured levels of main-group defects in bulk crystals, placed in the middle of such stacks' channels, HSE06 gave a value for 43, and was 0.13 eV off on average (7% of the gap). That missed our marks, but beat predicting no change between like cases. Against 24 measured levels of transition metals placed likewise, HSE06 was 0.18 eV off on average (13% of the gap). That passed our check. Against 9 measured levels in insulators, which are less surely assigned, HSE06 gave a value for 7, and was 0.54 eV off on average (8% of the insulator's calculated gap), mostly too low. That missed our marks, but beat predicting no change between like cases. Against 36 measured valence offsets at insulators, HSE06 was 0.73 eV off on average (36% of their size), mostly too low. That missed our marks, but beat predicting no change between like cases. HSE06's isotropic hyperfine couplings were a median of 22% from 9 measured ones. That missed our marks, but beat predicting no change between like cases. This stack's HSE06 barrier for electrons from Si₀.₅Ge₀.₅ into amorphous SiO₂, as a mean over its interfaces, is 0.70 eV (23%) under one laboratory's measurement. A 4×4 k-mesh moved r²SCAN's formation energies of seven defects by up to 0.03 eV (about 1%) in a stack on Si that is 12 Å wide, and a Si vacancy's by 0.18 eV (about 5%) in one of 11 Å. The search for forms had one round unless the method says two, and it can miss a lower one, above all in a glass. After one round, a harder search put some charge over 0.1 eV lower in r²SCAN in 18 of 70 random defects, by 0.55 eV on average (19% of those formation energies) and up to 1.3. After two, a third round did so in 8 of 50 others, by 0.47 eV on average (23% of those formation energies) and up to 1.0. A state with fewer than two unpaired electrons had our DFT code's light search for lower electronic states, and its standard one lowered none of 180 such states. In 139 defects, VASP's r²SCAN levels on the same structures differed by 0.02 eV on average (0.8% of the first layer's HSE06 gap). In 73 cases drawn at random, a wider search from another seed found a passivated form over 0.1 eV lower in r²SCAN for 21, by up to 3.44 eV (74% of its binding energy). In 69 cases, VASP's r²SCAN binding energy on the same structures differed by 0.03 eV on average (0.5%).", "notes": ["Bare: None of the other charges that were tried gave HSE06 a deep level in that range. This cell can't show a shallow level.", "Bare: The defect may have further levels in its own layer's wider gap, since a charge whose orbital lies in the bands of Si₀.₅Ge₀.₅ can't be kept on it here.", "With the passivant: No other charge was run, as no form had an orbital at the defect that could take one in that range. This cell can't show a shallow level.", "With the passivant: The defect may have further levels in its own layer's wider gap, since a charge whose orbital lies in the bands of Si₀.₅Ge₀.₅ can't be kept on it here."], "conventions": "Edges, levels and orbitals count from each functional's own valence edge of Si₀.₅Ge₀.₅, where that layer comes nearest to the bare defect. A built-in field makes that edge vary with depth, which moves any energy that changes the charge. A binding energy is what it takes to remove the passivant, and a reaction energy is negative where passivation gives energy off. An energy at an edge or at mid-gap has the Fermi level there in Si₀.₅Ge₀.₅, and each defect in its lowest held charge. Atoms keep their numbers in the clean stack, added ones follow those, and z runs across the layers. Each near atom is at its periodic image nearest the defect, so a bond may cross the cell's edge. An IAO charge is an atom's charge in our DFT code's intrinsic atomic orbitals.", "band_edges_eV": {"HSE06": {"Si₀.₅Ge₀.₅": {"valence": 0.0, "conduction": 0.74}, "amorphous SiO₂": {"valence": -4.32, "conduction": 3.15}}, "HISS": {"Si₀.₅Ge₀.₅": {"valence": 0.0, "conduction": 0.98}, "amorphous SiO₂": {"valence": -4.86, "conduction": 3.68}}, "TASK": {"Si₀.₅Ge₀.₅": {"valence": 0.0, "conduction": 0.72}, "amorphous SiO₂": {"valence": -4.12, "conduction": 4.38}}, "r²SCAN": {"Si₀.₅Ge₀.₅": {"valence": 0.0, "conduction": 0.42}, "amorphous SiO₂": {"valence": -3.7, "conduction": 2.67}}, "G₀W₀ from HSE06, in the bulk crystal, on HSE06's scale, with no like correction to the defect's levels": {"known_error": "G₀W₀'s edges aren't shown to be better than the hybrids'. It has no vertex terms or vibrations, its gap of Si is 1.41 eV, or 26% over the 1.12 measured at room temperature, and a start from r²SCAN made seven crystals' gaps 6 to 15% narrower.", "Si₀.₅Ge₀.₅": {"valence": -0.55, "conduction": 0.43}}}, "reaction_energy_at_mid-gap_eV": {"exchanging atoms with F₂ molecules and O₂ molecules": {"HSE06": -2.81, "HISS": -2.98, "r²SCAN": -2.64}}, "effect on the gap of Si₀.₅Ge₀.₅": {"bare, it has the charge −1 across the gap, as a fixed charge or an ionised acceptor; with the passivant, it is neutral across the gap": ["HSE06", "HISS", "r²SCAN"]}, "lowest_held_charges_as_the_Fermi_level_rises_through_that_gap": {"bare": {"HSE06": ["−1"], "HISS": ["−1"], "TASK": ["−1"], "r²SCAN": ["−1"]}, "passivated": {"HSE06": ["0"], "HISS": ["0"], "r²SCAN": ["0"]}}, "charge_transition_levels_eV": {"bare": "No deep level was found.", "passivated": "No deep level was found."}, "agreement_of_the_functionals": {"all_give_the_reaction_with_the_elements_one_sign": true, "all_give_one_effect_on_the_gap": true}, "bare_at_mid-gap_in_HSE06": [{"charge": "−1", "net_spin_moment_mu_B": 0, "atoms": [{"atom": "O114", "bonds_angstrom": {"Si124": 1.532}, "iao_charge": -1.06, "iao_charge_in_the_clean_stack": -0.86}], "largest_move_of_a_host_atom_angstrom": {"within 5 Å": 0.29, "beyond": 0.19}, "localised_orbitals": [{"eV": -2.23, "spin": "both", "filling": 1.0, "share_on_the_near_atoms": 0.87, "largest_shares": {"O114": 0.64}}, {"eV": -0.67, "spin": "both", "filling": 1.0, "share_on_the_near_atoms": 0.99, "largest_shares": {"O114": 0.84}}, {"eV": -0.64, "spin": "both", "filling": 1.0, "share_on_the_near_atoms": 0.99, "largest_shares": {"O114": 0.83}}], "included_correction_for_periodic_images_eV": 0.17}], "passivated_in_HSE06": [{"charge": "0", "net_spin_moment_mu_B": 0, "atoms": [{"atom": "F209", "bonds_angstrom": {"Si124": 1.577}, "iao_charge": -0.55}], "new_bonds_angstrom": {"Si124–F209": 1.58}, "largest_move_of_a_host_atom_angstrom": {"within 5 Å": 0.14, "beyond": 0.07}, "included_correction_for_periodic_images_eV": 0.0, "near_atoms_angstrom": {"F209": [0.0, 0.0, 0.0], "Si124": [0.12, 0.45, -1.51], "O177": [-1.05, -0.31, -2.29], "O157": [1.56, 0.03, -2.06], "O166": [-0.11, 2.05, -1.63], "O148": [1.08, 1.43, 2.31], "O168": [1.81, 2.35, 0.04], "O162": [-0.9, -0.21, 3.06], "Si126": [0.65, 3.17, -0.73], "Si119": [2.25, 2.23, 1.57], "O158": [3.54, -0.39, -0.33], "Si127": [3.04, -0.57, -1.85], "Si142": [0.37, 0.67, 3.53], "Si138": [-1.66, -1.66, -2.93], "O147": [-0.34, 3.8, 0.36], "O192": [-0.99, -3.01, -2.35], "O180": [3.65, 1.43, 1.58]}}], "run_times": ["r²SCAN relaxation in our DFT code, 7 runs (207 to 208 atoms): 57 to 389 s each on 16 vCPUs (AMD EPYC, Intel Xeon).", "search of the defect's forms with the learned potential PET-MAD, 2 runs (207 atoms): 140 to 147 s each on 16 vCPUs (AMD EPYC).", "r²SCAN single point with a search for lower states in our DFT code, 3 runs (207 to 208 atoms): 110 to 147 s each on 16 vCPUs (AMD EPYC).", "r²SCAN rough single points on the proposed forms in our DFT code, 2 runs (207 atoms): 68 to 82 s each on 16 vCPUs (AMD EPYC, Intel Xeon 6975P-C).", "HSE06 relaxation in our DFT code, 2 runs (207 to 208 atoms): 221 to 292 s each on 16 vCPUs (AMD EPYC).", "HSE06 single point with a search for lower states in our DFT code, 2 runs (207 to 208 atoms): 31 to 32 s each on one H200.", "HSE06 relaxation in our DFT code, 3 runs (207 atoms): 17 to 147 s each on one H200.", "HSE06 relaxation in our DFT code, 3 runs (207 atoms): 127 to 151 s each on one H100.", "HISS single point with a search for lower states in our DFT code (207 atoms): 51 s on one H200.", "HISS single point with a search for lower states in our DFT code (208 atoms): 64 s on one H100.", "TASK single point with a search for lower states in our DFT code, 2 runs (207 to 208 atoms): 99 to 195 s each on 16 vCPUs (AMD EPYC, Intel Xeon).", "HSE06 single point with a search for lower states in our DFT code (207 atoms): 700 s on 32 vCPUs (AMD EPYC).", "HISS single point with a search for lower states in our DFT code (207 atoms): 674 s on 32 vCPUs (AMD EPYC)."]}